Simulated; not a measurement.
{"formula": "LaPd2P2", "space_group": "P4/nmm", "property": "plasma frequency and Fermi velocity", "method": {"name": "r²SCAN", "program": "The DFT code and BoltzTraP2 26.3.1", "known_error": "In our tests on 28 metals, its plasma frequencies missed the measured ones by 13% in the median and were mostly too high, most of all in the magnets Fe and FeSn, at 1.7 and 2.6 times the measured."}, "notes": ["BoltzTraP2 interpolated the bands from 720 irreducible k-points. The sums over the Fermi surface are at 300 K, without spin–orbit coupling. The plasma frequency is Drude's, unscreened. All electrons are taken to have one mean free path λ, which isn't calculated. Correlations that make electrons heavier are left out."], "values": {"plasma_frequency_eV": 3.82, "rms_fermi_velocity_1e5_m_per_s": 5.92, "resistivity_times_mean_free_path_1e-16_ohm_m2": 20.6, "lowest_plasma_frequency_eV": 2.52, "highest_plasma_frequency_eV": 4.32, "resistivity_times_mean_free_path_along_best_axis_1e-16_ohm_m2": 15.9, "resistivity_times_mean_free_path_along_worst_axis_1e-16_ohm_m2": 51.1}, "structure": {"origin_choice": 2, "cell": {"a": 4.343, "c": 9.556}, "sites": [["La", "2c", 0.25, 0.25, 0.2541], ["Pd", "2a", 0.75, 0.25, 0], ["Pd", "2c", 0.25, 0.25, 0.6126], ["P", "2b", 0.75, 0.25, 0.5], ["P", "2c", 0.25, 0.25, 0.8674]], "relaxed_in": "r²SCAN", "starting_structure": "a calculated one from the Alexandria database"}, "ground_state": {"method": "r²SCAN", "program": "dft", "energy_above_hull_meV_per_atom": 33, "magnetic_order": "none"}, "notes_on_the_results": {"notes": ["The plasma frequency is 4.32 eV in the ab plane and 2.52 along c, with a root mean square of 3.82. On their own k-mesh, these sums have 0.29 states per eV and atom at the Fermi level.", "The resistivity times λ is 15.9 × 10⁻¹⁶ Ω m² in the ab plane and 51.1 along c, with a harmonic mean of 20.6.", "The remaining notes are on the crystal's structure and ground state.", "Another structure of this formula, one from the Materials Project in space group I4/mmm, lies 16 meV per atom below the crystal."]}, "run_times": {"this_property": ["r²SCAN single point with band energies (10 atoms, 256 k-points, bands at 50 k-points): 19 s on 4 vCPUs (AMD EPYC).", "r²SCAN single point with band energies, 6 runs (10 atoms, 256 k-points): from 10 s (bands at 126 k-points) to 19 s (bands at 720 k-points) on 16 vCPUs (AMD EPYC), summing to 86 s.", "BoltzTraP2, band interpolation and Boltzmann transport, 4 runs (10 atoms, 6 bands): from 5 s (50 irreducible k-points) to 9 s (720 irreducible k-points) on 4 vCPUs (AMD EPYC), summing to 25 s.", "Together these used 26 vCPU-minutes."]}}